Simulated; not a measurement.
{"formula": "LiZr3Se6", "space_group": "P-3m1", "property": "relaxed structure and formation energy", "method": {"name": "r²SCAN+rVV10", "program": "dft", "known_error": "On layered crystals in our tests, it missed measured formation enthalpies by 0.08 eV per atom and volumes by 1.9% on average. Its competing phases and elements may have used any of our builds. Put on one zero, their energies agreed within 0.13 meV per atom in nine of ten, but about one magnetic run in fifty ended in another state."}, "notes": ["The hull is built from a list of measured and predicted phases of these elements, in the same method. Most of those were relaxed by a learned potential and then loosely by DFT, which in a few left the potential's cell as it was.", "In our tests the cohesive energies of 22 transition metals missed by 0.4 eV per atom on average, and a compound carries its elements' errors in proportion.", "The states at the Fermi level are averaged over about 0.1 eV.", "A label such as Zr1 counts that element's sites, in the structure's order.", "The formation energy is relative to bcc Li, ω-Zr (lower in r²SCAN+rVV10 than its usual form) and trigonal Se."], "caution": "Some of these results are doubtful; see the notes after them.", "structure": {"cell": {"a": 3.761, "c": 18.991}, "sites": [["Li", "1a", 0, 0, 0], ["Zr", "1b", 0, 0, 0.5], ["Zr", "2c", 0, 0, 0.1757], ["Se", "2d", "1/3", "2/3", 0.0865], ["Se", "2d", "1/3", "2/3", 0.4167], ["Se", "2d", "1/3", "2/3", 0.7424]], "relaxed_in": "r²SCAN+rVV10", "before_relaxation": {"source": "a calculated one, made by putting other elements into a structure from the Materials Project or the Crystallography Open Database and relaxing it with the learned potential PET-OMat", "space_group": "P-3m1", "cell": {"a": 3.774, "c": 22.822}, "sites": [["Li", "1a", 0, 0, 0], ["Zr", "1b", 0, 0, 0.5], ["Zr", "2c", 0, 0, 0.1475], ["Se", "2d", "1/3", "2/3", 0.0728], ["Se", "2d", "1/3", "2/3", 0.43], ["Se", "2d", "1/3", "2/3", 0.7836]]}}, "values": {"formation_energy_eV_per_atom": -1.571, "energy_above_hull_meV_per_atom": 10, "cohesive_energy_eV_per_atom": 5.15, "band_gap_eV": 0.0, "states_at_fermi_level_per_eV_per_atom": 0.29, "unenhanced_sommerfeld_coefficient_mJ_per_K2_per_mol_of_atoms": 0.68, "density_g_per_cm3": 5.39, "volume_Å3_per_atom": 23.26, "magnetic_order": "none", "dimensions_of_bonding": 2, "is_polar": false, "nearest_neighbours_Å": {"Zr–Se": 2.67, "Li–Se": 2.72}, "neighbours": {"Li": "6 Se at 2.72 Å [LiSe₆ octahedron]", "Zr1": "6 Se at 2.69 Å [ZrSe₆ octahedron]", "Zr2": "6 Se (3 at 2.67 and 3 at 2.75 Å) [ZrSe₆ octahedron, angles 86 to 92°]", "Se1": "3 Li at 2.72 Å and 3 Zr at 2.75 Å", "Se2": "3 Zr at 2.69 Å", "Se3": "3 Zr at 2.67 Å"}, "shortest_distances_of_other_pairs_Å": {"Li–Zr": 3.34, "Li–Li": 3.76, "Zr–Zr": 3.76}, "lowest_mixture_of_other_formulas": [{"formula": "LiZr2Se4", "space_group": "C2/m", "share_of_atoms": 0.7, "formation_energy_eV_per_atom": -1.585, "structure_is_by_analogy": true}, {"formula": "ZrSe2", "space_group": "P-3m1", "share_of_atoms": 0.3, "formation_energy_eV_per_atom": -1.57, "structure_is_from": "the Materials Project"}], "energy_above_that_mixture_meV_per_atom": 10}, "notes_on_the_results": {"notes": ["DFT reaches this structure both by itself and after a learned potential has taken the relaxation's first steps. No distortion of lower symmetry was looked for, except any that an order of spins or orbitals brings, so the crystal may be unstable against one.", "The crystal's relaxation moved far from the starting structure.", "Through its 6 Se, Li shares faces with 2 Zr, edges with 6 Li, and corners with 12 Zr. Through its 6 Se, Zr1 shares edges with 6 Zr. Through its 6 Se, Zr2 shares a face with 1 Li, edges with 6 Zr, and corners with 6 Li.", "The strongest bonds, judged by their lengths, form layers, and the shortest contact between those is Se–Se at 3.72 Å.", "No lower state came from starting with parallel or opposed spins."]}, "run_times": {"relaxation_and_ground_state": ["r²SCAN+rVV10 single point, 3 runs (10 atoms): from 15 s (200 k-points, light settings) to 17 s (36 k-points, spin-polarised) on 4 vCPUs (Intel Xeon), summing to 48 s.", "r²SCAN+rVV10 single point, 8 runs (spin-polarised, light settings): from 7 s (10 atoms, 200 k-points) to 36 s (20 atoms, 100 k-points) on 16 vCPUs (Intel Xeon), summing to 2.3 min.", "r²SCAN+rVV10 relaxation, 4 runs (10 atoms): from 8 s (441 k-points, 2 steps) to 17 s (98 k-points, 9 steps) on 16 vCPUs (Intel Xeon), summing to 56 s.", "r²SCAN+rVV10 single point with band energies (10 atoms, 324 k-points, bands at 115 k-points): 17 s on 16 vCPUs (Intel Xeon).", "Together these used 59 vCPU-minutes."]}}